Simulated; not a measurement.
{"formula": "CaPt5As", "space_group": "R-3", "property": "plasma frequency and Fermi velocity", "method": {"name": "r²SCAN", "program": "The DFT code and BoltzTraP2 26.3.1", "known_error": "In our tests on 28 metals, its plasma frequencies missed the measured ones by 13% in the median and were mostly too high, most of all in the magnets Fe and FeSn, at 1.7 and 2.6 times the measured."}, "notes": ["BoltzTraP2 interpolated the bands from 452 irreducible k-points. The sums over the Fermi surface are at 300 K, without spin–orbit coupling. The plasma frequency is Drude's, unscreened. All electrons are taken to have one mean free path λ, which isn't calculated. Correlations that make electrons heavier are left out."], "values": {"plasma_frequency_eV": 2.22, "rms_fermi_velocity_1e5_m_per_s": 2.39, "resistivity_times_mean_free_path_1e-16_ohm_m2": 27.1, "lowest_plasma_frequency_eV": 2.16, "highest_plasma_frequency_eV": 2.34, "resistivity_times_mean_free_path_along_best_axis_1e-16_ohm_m2": 23.5, "resistivity_times_mean_free_path_along_worst_axis_1e-16_ohm_m2": 29.4}, "structure": {"cell": {"a": 5.296, "c": 30.024}, "sites": [["Ca", "3a", 0, 0, 0], ["Ca", "3b", 0, 0, 0.5], ["Pt", "6c", 0, 0, 0.1658], ["Pt", "6c", 0, 0, 0.3172], ["Pt", "18f", 0.0013, 0.4253, 0.5753], ["As", "6c", 0, 0, 0.3961]], "relaxed_in": "r²SCAN", "starting_structure": "a calculated one, made by putting other elements into a structure from the Materials Project or the Crystallography Open Database and relaxing it with the learned potential PET-OMat"}, "ground_state": {"method": "r²SCAN", "program": "dft", "energy_above_hull_meV_per_atom": 26, "magnetic_order": "none"}, "notes_on_the_results": {"notes": ["The plasma frequency is 2.16 eV in the ab plane and 2.34 along c, with a root mean square of 2.22. On their own k-mesh, these sums have 0.57 states per eV and atom at the Fermi level.", "The resistivity times λ is 29.4 × 10⁻¹⁶ Ω m² in the ab plane and 23.5 along c, with a harmonic mean of 27.1."]}, "run_times": {"this_property": ["r²SCAN single point with band energies, 5 runs (14 atoms, 242 k-points): from 12 s (bands at 68 k-points) to 32 s (bands at 452 k-points) on 16 vCPUs (AMD EPYC), summing to 1.9 min.", "BoltzTraP2, band interpolation and Boltzmann transport, 3 runs (14 atoms): from 3 s (8 bands, 68 irreducible k-points) to 3 s (9 bands, 452 irreducible k-points) on 4 vCPUs (Intel Xeon), summing to 9 s.", "Together these used 31 vCPU-minutes."]}}